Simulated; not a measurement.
{"formula": "La2MgIr4P3", "space_group": "P-4m2", "property": "Bader charges", "method": {"name": "r²SCAN, with Bader's analysis of the density", "program": "our DFT code", "known_error": "In our tests on over 100 crystals, our DFT code's and VASP's mean charges of an element differed by 0.01 e in the median, and by about 0.3 e at most, in perchlorates, where our DFT code's match a calculation with all the electrons."}, "notes": ["Sites are numbered by element in the order of the structure's list, and are given only where an element's atoms differ by 0.05 e or more.", "A Bader charge is not an oxidation state: in a salt it's usually smaller, and in an alloy it also counts how the atoms share the space.", "Our own script averages the atoms' charges, and gives any maximum of the density on a bond between two like atoms of a non-metal or metalloid to those atoms.", "Electrons between the atoms, as in an electride, count as an atom's unless the density has a maximum there.", "The values leave out spin–orbit coupling."], "values": {"mean_charges_e": {"La": 1.58, "Mg": 1.59, "Ir": -0.89, "P": -0.4}, "charges_of_unlike_sites_e": {"Ir1": -0.44, "Ir2": -0.47, "Ir3": -1.32, "P1": -0.83, "P2": -0.19}, "mean_basin_volumes_Å3": {"La": 19.1, "Mg": 5.4, "Ir": 20.9, "P": 15.9}}, "structure": {"cell": {"a": 4.066, "c": 10.59}, "sites": [["La", "2g", 0, 0.5, 0.2535], ["Mg", "1a", 0, 0, 0], ["Ir", "1c", 0.5, 0.5, 0.5], ["Ir", "1d", 0, 0, 0.5], ["Ir", "2g", 0, 0.5, 0.8458], ["P", "1b", 0.5, 0.5, 0], ["P", "2g", 0, 0.5, 0.6275]], "relaxed_in": "r²SCAN", "starting_structure": "a calculated one from the Alexandria database"}, "ground_state": {"method": "r²SCAN", "program": "our DFT code", "energy_above_hull_meV_per_atom": 73, "magnetic_order": "none"}, "run_times": {"this_property": ["Our DFT code, r²SCAN single point with Bader charges (10 atoms, 486 k-points): 39 s on 4 vCPUs (AMD EPYC)."]}}